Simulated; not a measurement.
{"formula": "HfPt5Zn4", "space_group": "P4/mmm", "property": "relaxed structure and formation energy", "method": {"name": "r²SCAN", "program": "our DFT code", "known_error": "On alloys and other crystals with few anions or none in our tests, it missed measured formation enthalpies by 0.05 eV per atom and volumes by 1.5% on average. Its competing phases and elements may have used any of our builds. Put on one zero, their energies agreed within 0.13 meV per atom in nine of ten, but about one magnetic run in fifty ended in another state."}, "notes": ["A learned potential took the relaxation's first steps, and DFT finished it. No distortion of lower symmetry was looked for, except any that an order of spins or orbitals brings, so the crystal may be unstable against one.", "The values with spin–orbit coupling rest on a further run, with no atom moved. All the others leave it out. In our tests on six compounds, our DFT code and VASP differed by 0.01 eV per atom on average in the coupling's effect on the formation energy.", "The hull is built from a list of measured and predicted phases of these elements, in the same method. Most of those were relaxed by a learned potential and then loosely by DFT, which in a few left the potential's cell as it was.", "In our tests the cohesive energies of 22 transition metals missed by 0.4 eV per atom on average, and a compound carries its elements' errors in proportion.", "The states at the Fermi level are averaged over about 0.1 eV.", "A label such as Pt1 counts that element's sites, in the structure's order.", "The formation energy is relative to hcp Hf, fcc Pt and hcp Zn.", "Our list of phases has no other structure of this formula, so none was compared."], "values": {"formation_energy_eV_per_atom": -0.699, "energy_above_hull_meV_per_atom": 77, "cohesive_energy_eV_per_atom": 4.76, "band_gap_eV": 0.0, "states_at_fermi_level_per_eV_per_atom": 0.39, "unenhanced_sommerfeld_coefficient_mJ_per_K2_per_mol_of_atoms": 0.91, "density_g_per_cm3": 15.76, "volume_Å3_per_atom": 14.92, "magnetic_order": "none", "formation_energy_with_spin_orbit_eV_per_atom": -0.669, "band_gap_with_spin_orbit_eV": 0.0, "states_at_fermi_level_with_spin_orbit_per_eV_per_atom": 0.4, "dimensions_of_bonding": 3, "is_polar": false, "nearest_neighbours_Å": {"Pt–Zn": 2.64, "Hf–Pt": 2.84}, "neighbours": {"Hf": "8 Pt at 2.84 Å and 4 Hf at 3.09 Å", "Pt1": "8 Zn at 2.64 Å and 6 Pt (2 at 2.96 and 4 at 3.09 Å)", "Pt2": "4 Zn at 2.68 Å, 4 Hf at 2.84 Å and 5 Pt (1 at 3.05 and 4 at 3.09 Å)", "Pt3": "8 Zn at 2.64 Å and 6 Pt (1 at 2.96, 1 at 3.05 and 4 at 3.09 Å)", "Zn1": "8 Pt (4 at 2.64 and 4 at 2.68 Å) and 5 Zn (1 at 2.97 and 4 at 3.09 Å)", "Zn2": "8 Pt at 2.64 Å and 6 Zn (2 at 2.97 and 4 at 3.09 Å)"}, "shortest_distances_of_other_pairs_Å": {"Hf–Zn": 3.38}, "lowest_mixture_of_other_formulas": [{"formula": "PtZn", "space_group": "P4/mmm", "share_of_atoms": 0.6, "formation_energy_eV_per_atom": -0.632, "structure_is_from": "the Materials Project"}, {"formula": "HfPt2Zn", "space_group": "Pmmn", "share_of_atoms": 0.4, "formation_energy_eV_per_atom": -0.991, "structure_is_from": "OQMD"}], "energy_above_that_mixture_meV_per_atom": 77}, "structure": {"cell": {"a": 3.085, "c": 15.67}, "sites": [["Hf", "1a", 0, 0, 0], ["Pt", "1d", 0.5, 0.5, 0.5], ["Pt", "2h", 0.5, 0.5, 0.1164], ["Pt", "2h", 0.5, 0.5, 0.3108], ["Zn", "2g", 0, 0, 0.2156], ["Zn", "2g", 0, 0, 0.4053]], "relaxed_in": "r²SCAN", "before_relaxation": {"source": "a calculated one from the Alexandria database", "space_group": "P4/mmm", "cell": {"a": 3.122, "c": 15.763}, "sites": [["Hf", "1a", 0, 0, 0], ["Pt", "1d", 0.5, 0.5, 0.5], ["Pt", "2h", 0.5, 0.5, 0.114], ["Pt", "2h", 0.5, 0.5, 0.3097], ["Zn", "2g", 0, 0, 0.2144], ["Zn", "2g", 0, 0, 0.4049]]}}, "notes_on_the_results": {"notes": ["No lower state came from starting with parallel or opposed spins."]}, "run_times": {"relaxation_and_ground_state": ["The learned potential PET-MAD, first guess at the structure, which DFT may not use (10 atoms): 9 s on 4 vCPUs (AMD EPYC).", "Our DFT code, r²SCAN single point, 6 runs (10 atoms): from 12 s (256 k-points, light settings) to 28 s (256 k-points, spin-polarised, light settings) on 4 vCPUs (Intel Xeon), summing to 2.2 min.", "Our DFT code, r²SCAN single point, 4 runs (20 atoms, 128 k-points, spin-polarised, light settings): 13 to 28 s each on 16 vCPUs, summing to 71 s.", "Our DFT code, r²SCAN relaxation, 2 runs (10 atoms): 10 s (288 k-points, 7 steps) and 19 s (576 k-points, 5 steps) on 16 vCPUs.", "Our DFT code, r²SCAN single point with band energies (10 atoms, 324 k-points, bands at 162 k-points): 10 s on 16 vCPUs (AMD EPYC).", "Our DFT code, r²SCAN single point with density of states (10 atoms, 162 k-points, 1,296-point k-mesh for the density of states): 31 s on 4 vCPUs (Intel Xeon).", "Our DFT code, r²SCAN+SOC single point with density of states (10 atoms, 162 k-points, 1,296-point k-mesh for the density of states): 30 s on 16 vCPUs (Intel Xeon).", "Together these used 49 vCPU-minutes."]}}